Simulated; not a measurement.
{"formula": "LiCrGe2O6", "space_group": "P2_1/c", "property": "the thermal expansion, the Grüneisen parameter, and the volume and bulk modulus when warm", "method": {"name": "quasi-harmonic phonons, starting from the crystal as relaxed in r²SCAN+U (U = 1 eV on Cr)", "program": "The DFT code; the learned potential PET-OMat", "settings": {"functional": "PBEsol", "axes": false}, "run_in": "PBEsol", "by_quantity": ["bulk modulus: PBEsol, Reuss's bound at 300 K, on the crystal relaxed again in that", "Grüneisen parameter: PBEsol, quasi-harmonic to first order, at 300 K, on the crystal relaxed again in that", "heat capacity: PBEsol, quasi-harmonic to first order, at constant pressure, with the electrons' part, if any, at 300 K, on the crystal relaxed again in that", "linear thermal expansion: PBEsol, quasi-harmonic to first order, at 300 K, on the crystal relaxed again in that; a mean over directions", "mean linear thermal expansion: PBEsol, quasi-harmonic to first order, on the crystal relaxed again in that; a mean over directions"], "in_general": "Phonons at a few wavevectors are calculated with the crystal pulled and pushed, after relaxing it in the chosen functional. Grüneisen's relation gives the expansion, at the volume of 0 K. Further anharmonicity and magnetic disorder are left out. For 50 simple crystals at 300 K, PBEsol and r²SCAN were typically 5–10% off measurement, and one time in ten a quarter off (Adachi, 2009; Corruccini and Gniewek, 1961; others). The DFT code gives the forces and stresses. Our own scripts take the compliance and the phonons by finite differences, and sum over the modes. Learned potentials, on structures that they relaxed, usually guide the choice of wavevectors and swelling.", "caveats": ["Learned potentials only chose its wavevectors and screened its stability.", "This first-order formula was chosen here over the full quasi-harmonic one because it matched measured expansions better, and this crystal may have been among those compared."]}, "structure": {"cell": {"a": 9.528, "b": 8.738, "c": 5.349, "beta": 103}, "sites": [["Li", "4e", 0.2439, 0.0097, 0.461], ["Cr", "4e", 0.2486, 0.6593, 0.4599], ["Ge", "4e", 0.0548, 0.1588, 0.8259], ["Ge", "4e", 0.4527, 0.1558, 0.2284], ["O", "4e", 0.1126, 0.1863, 0.1603], ["O", "4e", 0.133, 0.5048, 0.2428], ["O", "4e", 0.1359, 0.6679, 0.7403], ["O", "4e", 0.3575, 0.6667, 0.1823], ["O", "4e", 0.3817, 0.2079, 0.4939], ["O", "4e", 0.3855, 0.5257, 0.6713]], "relaxed_in": "r²SCAN+U (U = 1 eV on Cr)", "starting_structure": "a measured one from the Crystallography Open Database"}, "values": {"mean_linear_thermal_expansion_at_300_K_by_PBEsol_in_10⁻⁶/K": 8.2, "mean_linear_thermal_expansion_from_300_to_1000_K_by_PBEsol_in_10⁻⁶/K": 10.1, "mean_Grüneisen_parameter_at_300_K_by_PBEsol": 0.91, "thermal_pressure_coefficient_at_300_K_by_PBEsol_in_MPa/K": 2.53, "Reuss_bulk_modulus_at_300_K_by_PBEsol_in_GPa": "101.4 (and 107.2 at 0 K without vibrations)", "heat_capacity_at_constant_pressure_at_300_K_by_PBEsol_in_J/(K·mol_of_atoms)": 18.4, "volume_at_300_K_with_vibrations_by_PBEsol_in_Å³_per_atom": "10.92 (and 10.78 without them)", "mean_linear_thermal_expansion_at_300_K_in_the_full_quasi-harmonic_approximation_by_PBEsol_in_10⁻⁶/K": 8.4, "share_of_the_positive_part_of_the_expansion_at_300_K_that_modes_with_a_negative_Grüneisen_parameter_cancel_by_PBEsol_in_%": 0}, "notes_on_the_results": {"notes": ["Thermal expansion, quasi-harmonic to first order, in the DFT code with PBEsol, after relaxing the crystal again in that method, to 10.78 Å³ per atom. Its largest moment there is 2.29 μB, where r²SCAN+U gave 2.39. The phonons are frozen waves at one special wavevector, in a supercell of 80 atoms, with the crystal pulled and pushed by up to 0.8%. The wavevectors were chosen by the learned potential PET-OMat, which gives 8.1 × 10⁻⁶/K for the mean coefficient, on a structure that the potential relaxed and DFT didn't. In our tests on smaller cells such a set typically missed a denser one's mean coefficient by 1%, and one time in ten by 4%.", "At 300 K the mean linear coefficient is 8.2 × 10⁻⁶/K. The mean coefficient is 2.5 at 100 K, 6.2 at 200 K, 9.2 at 400 K, 9.8 at 500 K, 10.4 at 700 K, 10.8 at 1000 K and 10.9 at 1300 K, and averages 10.1 from 300 to 1000 K. The modes and the stiffness are kept as at 0 K, so a real crystal's coefficient usually rises further when hot.", "At 300 K the coefficient is the mean Grüneisen parameter, 0.91, times the heat capacity, 2.79 J/(K cm³), over three times the bulk modulus, 103.1 GPa by Reuss's bound, all at the volume that zero-point motion gives at 0 K. The first two multiply to the thermal pressure coefficient, by which the pressure rises at fixed volume: 2.53 MPa/K. The full quasi-harmonic approximation, which lets the crystal soften as it swells and here, as a simplification, takes each frequency as a straight line in the strain, gives 8.4 × 10⁻⁶/K, and in insulators tends to overshoot.", "The lowest third of the modes, at 176 cm⁻¹ on average and with 44% of their kinetic energy on O, have a Grüneisen parameter of 0.61, and add 2.3 × 10⁻⁶/K to the mean coefficient. For the middle third (345 cm⁻¹, 53% on O) those are 1.30 and 4.3, and for the highest (671 cm⁻¹, 83% on O) 0.85 and 1.6. In our test, a finer set of wavevectors typically moved such a parameter by under 0.1, but by up to 0.4, and a frequency by up to 6%. No mode at these wavevectors has a negative Grüneisen parameter.", "Zero-point motion changes the static crystal's volume by +0.94%, and warming to 300 K by a further +0.38%, which makes 10.92 Å³ per atom. That takes the bulk modulus from the static crystal's 107.2 GPa to 101.4. The heat capacity at 300 K is 18.3 J/(K·mol of atoms) at constant volume, and 18.4 at constant pressure.", "The calculated modes' frequencies follow, in cm⁻¹ at the volume of 0 K, with each one's Grüneisen parameter under an even pressure in brackets. At q = (1/2, 1/2, 1/2): 2 × 74 (0.93), 2 × 84 (0.09), 2 × 104 (0.46), 2 × 126 (0.33), 2 × 132 (0.56), 2 × 139 (0.59), 2 × 148 (0.91), 2 × 155 (0.28), 2 × 164 (0.50), 2 × 189 (0.34), 2 × 191 (0.65), 2 × 203 (0.91), 2 × 207 (0.31), 2 × 213 (0.71), 2 × 217 (0.48), 2 × 222 (0.75), 2 × 223 (0.77), 2 × 238 (0.97), 2 × 245 (0.75), 2 × 250 (0.89), 2 × 251 (0.93), 2 × 256 (0.91), 2 × 262 (0.97), 2 × 278 (1.30), 2 × 283 (1.37), 2 × 291 (1.26), 2 × 313 (0.78), 2 × 318 (1.25), 2 × 335 (1.88), 2 × 344 (1.99), 2 × 356 (1.87), 2 × 359 (2.28), 2 × 371 (0.92), 2 × 374 (0.92), 2 × 387 (1.57), 2 × 395 (1.09), 2 × 419 (1.32), 2 × 421 (1.02), 2 × 434 (1.11), 2 × 445 (1.33), 2 × 461 (0.94), 2 × 475 (0.98), 2 × 505 (1.06), 2 × 512 (1.05), 2 × 528 (1.01), 2 × 543 (0.96), 2 × 562 (0.97), 2 × 571 (1.03), 2 × 673 (0.90), 2 × 675 (0.92), 2 × 705 (0.86), 2 × 708 (0.87), 2 × 766 (0.69), 2 × 769 (0.68), 2 × 797 (0.61), 2 × 802 (0.54), 2 × 818 (0.44), 2 × 819 (0.31), 2 × 854 (0.48), 2 × 869 (0.54). Here q is in the reciprocal axes of the conventional cell.", "In DFT the crystal is stable at the wavevectors that were calculated, near the volume that zero-point motion gives it, and hasn't been tested elsewhere. It is stable throughout the zone in the learned potential PET-OMat, on a structure that the potential relaxed and DFT didn't. Left out are defects, melting and other changes of phase, and any anharmonicity beyond the modes' shift with strain. The spins keep their order at 0 K, so what its loss does to the volume, which makes Invar and other magnets shrink, is left out too."], "on_the_method": {"caveats": ["The wavevectors were chosen by the learned potential PET-OMat, which gives 8.1 × 10⁻⁶/K for the mean coefficient, on a structure that the potential relaxed and DFT didn't. In our tests on smaller cells such a set typically missed a denser one's mean coefficient by 1%, and one time in ten by 4%.", "For the middle third (345 cm⁻¹, 53% on O) those are 1.30 and 4.3, and for the highest (671 cm⁻¹, 83% on O) 0.85 and 1.6. In our test, a finer set of wavevectors typically moved such a parameter by under 0.1, but by up to 0.4, and a frequency by up to 6%."]}}, "run_times": {"this_calculation": ["PBEsol single point (40 atoms, 24 k-points, spin-polarised): 42 s on 4 vCPUs (Intel Xeon).", "PBEsol single point, 133 runs (spin-polarised): from 11 s (40 atoms, 60 k-points) to 4.1 min (80 atoms, 36 k-points) on 16 vCPUs, summing to 2.4 h.", "PBEsol relaxation (40 atoms, 24 k-points, spin-polarised, 6 steps): 46 s on 16 vCPUs (AMD EPYC).", "The learned potential PET-OMat, relaxation, and quasi-harmonic phonons in supercells (40-atom unit cell): 2.4 min on 16 vCPUs (AMD EPYC).", "Together these used 39 vCPU-hours."]}}